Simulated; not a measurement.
{"formula": "SrCaGa4O8", "space_group": "Imm2", "property": "spin–orbit splittings at the band edges", "method": {"name": "r²SCAN with spin–orbit coupling", "program": "dft", "known_error": "In our tests on 11 semiconductors with no atom heavier than tellurium, r²SCAN's split-off energies were typically 5% under the measured ones (in Carrier and Wei, arXiv:cond-mat/0403409), while its gaps are usually too narrow, and its spin splittings have had only one test against measurement (Sakano et al., arXiv:1205.3005)."}, "notes": ["The bands, and so the gap, were made self-consistent with spin–orbit coupling, with no atom moved.", "Coordinates of k are in the reciprocal axes of the conventional cell.", "The remaining notes are on the crystal's structure and ground state.", "The gap in r²SCAN is typically 20 to 30% too narrow, by our tests."], "values": {"r²SCAN_gap_without_the_coupling_eV": 3.28, "r²SCAN_gap_with_the_coupling_eV": 3.28, "valence_top_at": "zone-boundary point k = (0.5, 0.5, 0.5)", "conduction_bottom_at": "Γ", "valence_spin_splitting_meV": 5, "conduction_spin_splitting_meV": 0, "conduction_spin_splitting_coefficient_α_eV_Å": "under 0.05"}, "structure": {"cell": {"a": 8.135, "b": 9.25, "c": 5.165}, "sites": [["Sr", "2a", 0, 0, 0], ["Ca", "2b", 0, 0.5, 0.4886], ["Ga", "8e", 0.2153, 0.1641, 0.4809], ["O", "4c", 0.3141, 0, 0.3429], ["O", "4d", 0, 0.1611, 0.3859], ["O", "8e", 0.231, 0.16, 0.8367]], "relaxed_in": "r²SCAN", "starting_structure": "a calculated one from the Open Quantum Materials Database"}, "ground_state": {"method": "r²SCAN", "program": "dft", "energy_above_hull_meV_per_atom": 64, "magnetic_order": "none"}, "notes_on_the_results": {"notes": ["Without the coupling, neither edge is a threefold level that lies clear of the other bands, so no split-off energy is given.", "Spins at the valence edge: the band's two branches lie 4.7 meV apart. The edge is a valley away from the k-points at which time reversal makes them meet, so it has no linear coefficient.", "Spins at the conduction edge: the band's two branches lie within 1 meV of each other. Near Γ they have no splitting that is linear in k, or one with a coefficient under 0.05 eV Å."]}, "run_times": {"this_property": ["r²SCAN+SOC single point with band energies (14 atoms, 45 k-points, with a search for the band edges over many further k-points): 33 s on 16 vCPUs (AMD EPYC)."]}}